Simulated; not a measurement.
{"formula": "Ge5Te4S", "space_group": "Imm2", "property": "relaxed structure and formation energy", "method": {"name": "r²SCAN+rVV10", "program": "dft", "known_error": "On compounds with a large volume per atom in our tests, it missed measured formation enthalpies by 0.06 eV per atom and volumes by 1.7% on average. Its competing phases and elements may have used any of our builds. Put on one zero, their energies agreed within 0.13 meV per atom in nine of ten, but about one magnetic run in fifty ended in another state."}, "notes": ["A learned potential took the relaxation's first steps, and DFT finished it. No distortion of lower symmetry was looked for, except any that an order of spins or orbitals brings, so the crystal may be unstable against one.", "The values with spin–orbit coupling rest on a further run, with no atom moved. All the others leave it out.", "The hull is built from a list of measured and predicted phases of these elements, in the same method. Most of those were relaxed by a learned potential and then loosely by DFT, which in a few left the potential's cell as it was.", "A label such as Ge1 counts that element's sites, in the structure's order.", "The formation energy is relative to diamond Ge, trigonal Te and orthorhombic S₈.", "Our list of phases has no other structure of this formula, so none was compared."], "caution": "Some of these results are doubtful; see the notes after them.", "values": {"formation_energy_eV_per_atom": -0.042, "energy_above_hull_meV_per_atom": 73, "cohesive_energy_eV_per_atom": 3.38, "band_gap_eV": 0.32, "gap_is_direct": false, "least_direct_gap_eV": 0.45, "density_g_per_cm3": 5.82, "volume_Å3_per_atom": 25.84, "magnetic_order": "none", "formation_energy_with_spin_orbit_eV_per_atom": -0.036, "band_gap_with_spin_orbit_eV": 0.25, "least_direct_gap_with_spin_orbit_eV": 0.39, "dimensions_of_bonding": 3, "is_polar": true, "nearest_neighbours_Å": {"Ge–S": 2.54, "Ge–Te": 2.77}, "neighbours": {"Ge1": "2 S at 2.54 Å (106° apart) and 2 Te at 2.95 Å [GeS₂Te₂, with angles of 97, 106 and 157°]", "Ge2": "6 Te at 2.77 to 3.20 Å [GeTe₆ octahedron, uneven bonds, angles 79 to 95°]", "Ge3": "5 Te (2 at 2.78, 1 at 3.03 and 2 at 3.19 Å) and 1 S at 2.78 Å [GeTe₅S octahedron, uneven bonds, angles 79 to 98°]", "Te1": "6 Ge at 2.78 to 3.19 Å", "Te2": "6 Ge at 2.77 to 3.20 Å", "S": "4 Ge (2 at 2.54 and 2 at 2.78 Å)"}, "shortest_distances_of_other_pairs_Å": {"Ge–Ge": 3.91}, "lowest_mixture_of_other_formulas": [{"formula": "GeTe", "space_group": "R-3m", "share_of_atoms": 0.8, "formation_energy_eV_per_atom": -0.069, "structure_is_from": "Alexandria"}, {"formula": "GeS2", "space_group": "I-42d", "share_of_atoms": 0.15, "formation_energy_eV_per_atom": -0.399, "structure_is_from": "the Materials Project"}, {"formula": "Ge", "share_of_atoms": 0.05}], "energy_above_that_mixture_meV_per_atom": 73}, "structure": {"cell": {"a": 4.07, "b": 29.217, "c": 4.345}, "sites": [["Ge", "2a", 0, 0, 0], ["Ge", "4d", 0, 0.2, 0.0633], ["Ge", "4d", 0, 0.4055, 0.0676], ["Te", "4d", 0, 0.099, 0.1328], ["Te", "4d", 0, 0.3021, 0.1307], ["S", "2b", 0, 0.5, 0.1501]], "relaxed_in": "r²SCAN+rVV10", "before_relaxation": {"source": "a calculated one from the Alexandria database", "space_group": "Imm2", "cell": {"a": 4.129, "b": 29.52, "c": 4.386}, "sites": [["Ge", "2a", 0, 0, 0], ["Ge", "4d", 0, 0.2004, 0.0687], ["Ge", "4d", 0, 0.4064, 0.0741], ["Te", "4d", 0, 0.099, 0.1369], ["Te", "4d", 0, 0.3022, 0.1337], ["S", "2b", 0, 0.5, 0.1517]]}}, "notes_on_the_results": {"notes": ["With a gap as narrow as this crystal's, r²SCAN+rVV10 can put the wrong valley lowest, as it does in Ge.", "Through its 2 Te and 2 S, Ge1 shares edges with 4 Ge, and corners with 8 Ge (Ge–S/Te–Ge 95 to 163°). Through its 6 Te, Ge2 shares edges with 12 Ge, and corners with 6 Ge (Ge–Te–Ge 163 to 172°). Through its 5 Te and 1 S, Ge3 shares edges with 10 Ge, and corners with 8 Ge (Ge–Te/S–Ge 95 to 171°).", "The relaxed crystal is itself among the listed phases, one from Alexandria.", "No moments survive from a start with parallel spins.", "The band gap is indirect, from a point near k = (0, 1, 0.39) to a point near k = (0.05, 1, 0.47). At their nearest, the two edges' k-points lie 0.14 Å⁻¹ apart. The least direct gap lies at a point near k = (0, 1, 0.4). Here k is in the reciprocal axes of the conventional cell.", "Spin–orbit coupling changes the gap by at most a third, and on average narrows the direct gaps by under a third of the least one, so the bands are taken not to be inverted by it.", "In r²SCAN+rVV10, a gap as narrow as this crystal's is often half the real one, or less."]}, "run_times": {"relaxation_and_ground_state": ["The learned potential PET-MAD, first guess at the structure, which DFT may not use (10 atoms): 14 s on 4 vCPUs (Intel Xeon).", "r²SCAN+rVV10 single point, 3 runs (10 atoms): from 16 s (49 k-points, spin-polarised) to 25 s (192 k-points) on 4 vCPUs, summing to 61 s.", "r²SCAN+rVV10 relaxation, 2 runs (10 atoms): 75 s (96 k-points, 9 steps) and 97 s (192 k-points, 7 steps) on 4 vCPUs (Intel Xeon).", "r²SCAN+rVV10 single point with band energies, 2 runs (10 atoms, 120 k-points): 33 s (bands at 63 k-points) and 2.7 min (bands at 128 k-points) on 4 vCPUs.", "r²SCAN+rVV10 single point with band energies (10 atoms, 120 k-points, bands at 48 k-points): 8 s on 16 vCPUs (AMD EPYC).", "r²SCAN+rVV10+SOC single point with band energies (10 atoms, 49 k-points, bands at 12 k-points): 51 s on 4 vCPUs (Intel Xeon 6975P-C).", "r²SCAN+rVV10+SOC single point with band energies (10 atoms, 49 k-points, with a search for the band edges over many further k-points): 5 s on one H100 GPU.", "Together these used 35 vCPU-minutes and 5 s of an H100."]}}